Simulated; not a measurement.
{"formula": "CrN2", "space_group": "P-6m2", "property": "phonon spectrum", "method": {"name": "harmonic phonons by finite displacements in r²SCAN", "program": "The DFT code for the forces and phonopy 4.13 for the interpolation, with our own scripts for the force constants and sums", "known_error": "In our tests of r²SCAN on insulators without moments, the highest optical frequency at Γ, without any longitudinal shift, was typically 1.3% from the measured one (91 crystals) and the entropy at 298 K 1.2% (62), with nine in ten within about 6 and 4%, but one soft polar mode was 30% too low."}, "notes": ["The force constants are from frozen waves at 12 distinct wavevectors, on a superlattice that is at least 10 Å across.", "The LO–TO splitting is from Born charges and ε∞ found by perturbation theory with r²SCAN.", "The sums over the modes are given whether or not the crystal survives to each temperature, and leave out anharmonicity and thermal expansion.", "An instability between the calculated wavevectors could be missed, as could a weak one to a uniform strain.", "The Debye temperature is that of a Debye spectrum with the same mean frequency, and can lie far from the usual one, which rests on the sound waves.", "The dispersion's lines are in the reciprocal axes of the conventional cell, and run from Γ up to the wave that doubles the primitive cell. A point with * is interpolated, which is least sure for the lowest branches, and can make a real mode imaginary. At ζ = 0 the longitudinal modes have their shift for that direction."], "caution": "The crystal's structure or ground state is in some doubt; see the notes after the results.", "structure": {"cell": {"a": 2.707, "c": 3.678}, "sites": [["Cr", "1a", 0, 0, 0], ["N", "2h", "1/3", "2/3", 0.3169]], "relaxed_in": "r²SCAN", "starting_structure": "a calculated one from the Alexandria database"}, "values": {"has_imaginary_modes": false, "highest_frequency_cm-1": 1157, "optical_frequencies_at_gamma_cm-1": [634, 634, 638, 638, 824, 1157], "frequencies_at_zone_boundary_cm-1": {"A": [225, 225, 470, 470, 489, 718, 718, 754, 1136], "M": [296, 372, 483, 572, 618, 636, 688, 742, 1126], "L": [345, 412, 433, 529, 590, 709, 745, 782, 1064]}, "dispersion_cm-1": {"(ζ, 0, 0)": {"ζ = 0": [0, 0, 0, 634, 638, 638, 640, 824, 1157], "ζ = 1/8*": [102, 118, 175, 629, 641, 645, 651, 806, 1149], "ζ = 1/4": [194, 232, 327, 613, 640, 663, 676, 762, 1134], "ζ = 3/8*": [266, 328, 437, 587, 629, 664, 680, 738, 1127], "ζ = 1/2": [296, 372, 483, 572, 618, 636, 688, 742, 1126]}, "(ζ, ζ, 0)": {"ζ = 0": [0, 0, 0, 634, 638, 638, 640, 824, 1157], "ζ = 1/6*": [239, 267, 353, 609, 634, 668, 679, 749, 1130], "ζ = 1/4": [346, 375, 436, 590, 603, 627, 699, 736, 1120], "ζ = 1/3*": [405, 425, 449, 570, 585, 589, 710, 736, 1115], "ζ = 1/2": [296, 372, 483, 572, 618, 636, 688, 742, 1126]}, "(0, 0, ζ)": {"ζ = 0": [0, 0, 0, 634, 634, 638, 638, 828, 1157], "ζ = 1/8*": [75, 75, 165, 587, 587, 675, 675, 822, 1154], "ζ = 1/4": [145, 145, 317, 535, 535, 701, 701, 803, 1147], "ζ = 3/8*": [201, 201, 437, 490, 490, 715, 715, 773, 1139], "ζ = 1/2": [225, 225, 470, 470, 489, 718, 718, 754, 1136]}}, "density_of_states": {"bin_width_cm-1": 100, "percent_of_modes": [0, 2, 7, 13, 12, 18, 13, 23, 0, 0, 5, 7]}, "mean_frequency_cm-1": 605, "mean_frequency_by_element_cm-1": {"Cr": 414, "N": 701}, "debye_temperature_of_the_mean_frequency_K": 1161, "widest_gap_cm-1": 219, "branch_groups": [{"branches": 8, "range_cm-1": [0, 828], "kinetic_energy_percent": {"N": 63, "Cr": 37}}, {"branches": 1, "range_cm-1": [1047, 1157], "kinetic_energy_percent": {"N": 100}}], "zero_point_energy_meV_per_atom": 112.6, "vibrational_free_energy_meV_per_atom": {"50 K": 113, "100 K": 112, "200 K": 110, "298 K": 104, "600 K": 60, "1000 K": -49}, "vibrational_entropy_J_per_K_mol_atoms": {"50 K": 0.1, "100 K": 0.6, "200 K": 3.7, "298 K": 8.0, "600 K": 20.1, "1000 K": 31.4}, "isochoric_heat_capacity_J_per_K_mol_atoms": {"50 K": 0.2, "100 K": 1.9, "200 K": 8.0, "298 K": 13.3, "600 K": 20.7, "1000 K": 23.2}, "isochoric_specific_heat_at_298_K_J_per_g_K": 0.5, "mean_on_site_force_constant_N_per_m": {"Cr": 590, "N": 445}, "rms_displacement_along_one_axis_at_298_K_Å": {"Cr": 0.039, "N": 0.051}, "rms_displacement_along_one_axis_at_0_K_Å": {"Cr": 0.03, "N": 0.044}, "rms_displacement_by_axis_at_298_K_Å": {"Cr": {"c": 0.036, "perpendicular to c": 0.041}, "N": {"c": 0.044, "perpendicular to c": 0.054}}}, "ground_state": {"method": "r²SCAN", "program": "dft", "energy_above_hull_meV_per_atom": 254, "magnetic_order": "none"}, "notes_on_the_results": {"notes": ["The optical frequencies at Γ are without the shift of the longitudinal modes, which takes none above the highest.", "The zone's boundary is listed only where a wave doubles the cell. The softest mode there has 81% of its kinetic energy on Cr and 19% on N, and moves the atoms mostly perpendicular to c. Cr moves furthest.", "The remaining notes are on the crystal's structure and ground state.", "Another structure of this formula, one built by analogy in space group P6_3/mmc, lies 18 meV per atom below the crystal.", "At its size, the gap in r²SCAN is typically 20 to 40% too narrow, by our tests, and can be under half the real one."]}, "run_times": {"this_property": ["r²SCAN single point, 5 runs (3 atoms, 3,072 k-points): 8 to 31 s each on 4 vCPUs (AMD EPYC), summing to 2.0 min.", "r²SCAN single point, 36 runs: from 10 s (6 atoms, 1,536 k-points) to 22 s (12 atoms, 768 k-points) on 16 vCPUs (AMD EPYC), summing to 10 min.", "r²SCAN DFPT permittivity and Born charges with their ground state (3 atoms, 1,296 k-points, further k-points of its own for the field's response): 17 s on 4 vCPUs (AMD EPYC).", "phonopy, phonon spectrum and thermal properties from given force constants (3 atoms): 2 s on 4 vCPUs (Intel Xeon).", "phonopy, phonon density of states from given force constants (3 atoms): 1 s on 4 vCPUs (Intel Xeon).", "phonopy, phonon dispersion from given force constants (3 atoms): 1 s on 4 vCPUs (Intel Xeon).", "Together these used 2.8 vCPU-hours."]}}